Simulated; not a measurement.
{"formula": "MgSnSb2", "space_group": "I-42d", "property": "point defect", "of": {"defect": "Li on Mg's site"}, "method": {"name": "HSE06 supercell at one k-point, with the atoms held where r²SCAN+rVV10 left them after a search in PBEsol, and corrected for its size", "program": "VASP 6.6.1, with our DFT code for the band gap and the permittivities, and pydefect 0.10.1 for the correction", "known_error": "Only two deep acceptors' levels were checked, which were 0.06 and 0.13 eV deeper than measured."}, "notes": ["Charges from +1 to −1 were calculated, in a supercell of 48 atoms whose images lie 12.2 Å apart. There, at one mean-value k-point, away from Γ, VASP relaxed eight defect structures with PBEsol, and then, with r²SCAN+rVV10, the best at each charge that the defect held. A relaxation stops, often at its first step in the second functional, once it is predicted to gain under 4 meV more in the first or 8 meV in the second, and that gain is counted. One that runs out of steps may have up to 50 meV left. The size correction (after Kumagai and Oba) uses a static permittivity of 13.3 to 14.1 by axis.", "Only the nearest neighbours are listed, so longer bonds may be left out.", "A shallow level's depth isn't the hybrid's own, since the model takes its mass and permittivity from the study in r²SCAN.", "The remaining notes are on the crystal's structure and ground state.", "Without spin–orbit coupling, a narrow gap in r²SCAN+rVV10 of a compound of Sb, Te, Hg or Tl can be too wide as well as too narrow.", "With spin–orbit coupling a gap in r²SCAN+rVV10 is usually too narrow, so it needn't be nearer the real one than the gap without."], "caution": "Some of these results are doubtful; see the notes after them.", "structure": {"cell": {"a": 6.538, "c": 12.842}, "sites": [["Mg", "4a", 0, 0, 0], ["Sn", "4b", 0, 0, 0.5], ["Sb", "8d", 0.249, 0.25, 0.125]], "relaxed_in": "r²SCAN+rVV10", "starting_structure": "a calculated one, made by putting other elements into a structure from the Materials Project or the Crystallography Open Database and relaxing it with the learned potential PET-OMat"}, "values": {"host_band_gap_eV": 1.02, "stable_charges": [0, -1], "transition_levels": [{"charges": "0/-1", "above_valence_band_eV": 0.02, "below_conduction_band_eV": 1.0, "kind": "shallow acceptor"}]}, "ground_state": {"method": "r²SCAN+rVV10", "program": "our DFT code", "energy_above_hull_meV_per_atom": 22, "magnetic_order": "none"}, "notes_on_the_results": {"notes": ["VASP then ran HSE06 on two of the defect's structures and on the perfect cell, with the atoms held. Those are the states that were stable in r²SCAN or might become so, and the hybrid hasn't tested any other charge. The valence-band top is the perfect cell's highest level, moved by r²SCAN's step from its k-point to the true top, and the gap of 1.0 eV is HSE06's by our DFT code. These values leave out spin–orbit coupling, which narrows the ground state's gap by 0.18 eV.", "As the Fermi level rises through the gap, the defect's charge goes from 0 to −1. (0/−1) is shallow: no deeper state of its hole was found, and a hydrogen-like model with a calculated band mass of 0.28 free-electron masses binds it by roughly 0.02 eV. No positive state was found to be stable in the gap.", "Counting from the valence-band top, the study from r²SCAN+rVV10's energies, in the same gap, has (0/−1) shallow, about 0.02 eV from the valence-band top by a hydrogen-like model.", "At a charge of −1, it has 4 Sb at 2.68 Å, where Mg had 4 Sb at 2.81 Å.", "In HSE06 some of the charge is in a band at a charge of 0, so that state is left out.", "These further numbers aren't settled. A state at a charge of 0 isn't counted, since some of the charge is in a band. If it is counted, then by HSE06's own states, at 0 and −1, (0/−1) lies 0.07 eV above the valence-band top. The energy of so spread a hole depends on the cell. At its one k-point, the perfect crystal's highest filled level lies 0.21 eV below the valence-band top, and the hole gains up to 0.08 eV by exchange with itself."]}, "run_times": {"this_property": ["Our DFT code, r²SCAN single point, 2 runs (8 atoms): 6 s (32 k-points) and 10 s (147 k-points) on 4 vCPUs.", "Our DFT code, r²SCAN single point with band energies, 3 runs (8 atoms, 75 k-points): from 5 s (bands at 4 k-points) to 23 s (bands at 61 k-points) on 4 vCPUs, summing to 37 s.", "Our DFT code, HSE06 single point with band energies (8 atoms, 75 k-points, bands at 2 k-points): 45 s on 16 vCPUs (AMD EPYC).", "Our DFT code, r²SCAN DFPT Γ-point phonons, permittivity and Born charges with their ground state (8 atoms, 75 k-points, further k-points of its own for the field's response): 1.9 min on 4 vCPUs (AMD EPYC 9R45).", "pydefect, finite-size charge corrections, 8 runs: 2 to 3 s each on 4 vCPUs, summing to 18 s.", "Its runs, timed or not, include those on the perfect crystal, and the semilocal search for the defect's structures."]}}